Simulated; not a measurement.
{"reaction": "[WO₂(OH)₂(H₂O)₂] + C₆H₆O₃ ⇌ [WO₂(C₆H₅O₃)(OH)(H₂O)] + 2 H₂O", "what": "Exchange of hydroxide, oxide or water for C₆H₆O₃, to give W(VI) with 1 × maltolate, at a net charge of 0", "ligand": {"name": "maltolate", "as_a_neutral_molecule": "C₆H₆O₃", "SMILES_without_its_movable_protons,_and_with_its_donors_numbered": "Cc1occc(=[O:1])c1[O-:2]"}, "about": "An equilibrium in water at 25 °C and infinite dilution, of the sort that decides what wet etches, cleans and polishes dissolve and keep in solution. A complex here has one central atom, and is given in its lowest form found, with whatever number of bound waters that has. Ions and ligands are crossed to fill series, so many of these species would really precipitate, polymerise or react further, or form too slowly to be seen, and none of that is considered.", "series": ["Exchange of hydroxide, oxide or water for C₆H₆O₃, to give M(VI) with 1 × maltolate, at a net charge of 0", "Exchange of hydroxide, oxide or water for L, with a charge of 0, to give W(VI) with 1 × L, at a net charge of 0", "Exchange of hydroxide, oxide or water for C₆H₆O₃, to give W(VI) with n × maltolate, at a net charge of 0", "Exchange of hydroxide, oxide or water for C₆H₆O₃, to give W(VI) with 1 × maltolate, at a net charge of q"], "method": {"solvent": "There are two models of the water, both inside a continuum. The fuller one gives each solute 12 explicit outer waters, beyond any that are bound to its centre. The other has no outer waters. The continuum has no hydrogen bonds, and hydrates small or highly charged ions too weakly, so without outer waters a reaction that neutralises charge is often too favourable by many powers of ten.", "structures": "The learned potential OrbMol-v2, with a cheap continuum and corrections from DFT, searched the number of bound waters, the donors, the protons' places, the shape and the conformation. The lowest forms were then relaxed in B3LYP-D4 by PySCF, in C-PCM water with SMD's radii, with def2-SVP on H to F, def2-TZVP on heavier atoms (less the main groups' f functions), and diffuse functions on N, chalcogens and halogens. They were ranked by their free energy in ωB97M-V, the main method, less 8 kJ/mol for each bound water, which is our estimate of its gain from outer waters. The lowest was given outer waters, as were any close second and any likely form with one or two more bound waters, which may last only among outer ones. The lowest of those was then taken, by that method and the potential's vibrations, or by DFT's own where those were in doubt. It's used in every method. The model with no outer waters uses the form from which that cluster was begun, which needn't be its own lowest. Except under its clusters, a species is described below as it is with no outer waters.", "outer_waters": "The learned potential searched about 250 arrangements of the outer waters on that form, and B3LYP-D4 relaxed the whole of the likeliest cluster in which the solute keeps its protons and ligands. Its vibrations are from one-sided differences of DFT's forces, less the potential's estimate of their anharmonic error. A solute X has the chemical potential of X(H₂O)₁₂, less that of (H₂O)₁₂ at a twelfth of the liquid's concentration. One minimum so stands for the liquid's many arrangements. Bound waters may come off as it relaxes, which leaves more than 12 outer ones, and those further ones are subtracted at water's own chemical potential. The solute's conformation isn't searched again among the waters, so it may keep an inner hydrogen bond that they would really open. A free ligand, or an ion with only water's ligands, usually has the mean of two or three independent searches. Any CCSD(T) value with outer waters is ωB97M-V's, plus what CCSD(T) changes in the reaction without them, in which each proton is for this counted as H₃O⁺ less H₂O. There is none if a species has another form among the waters.", "free_energies": "All methods share the terms for nuclear motion: a rigid rotor with B3LYP-D4's unscaled harmonic vibrations, from differences of its forces, with Grimme's free-rotor entropy for modes under about 100 cm⁻¹. Small imaginary wavenumbers, which waters' nearly free turns often give, count as real. The terms include the spin's multiplicity and the symmetry number, which for a complex and its clusters is that of its donors on the nearest ideal polyhedron, halved if it's chiral and its ligand isn't. A linear complex has the whole molecule's, if that is larger. Other forms, conformers and orbital degeneracy aren't counted. Solutes are at 1 mol/L, and water is the pure liquid.", "stand_ins": "So it searched again, with a closed-shell element standing in for the centre, for the outer waters of [WO₂(OH)₂(H₂O)₂], and for the outer waters of [WO₂(C₆H₅O₃)(OH)(H₂O)]. DFT relaxed both results with the real element, and the second was taken if it was clearly lower or a new form.", "energies": "Final energies are single points by PySCF, in the def2-TZVPD basis with density fitting, in SMD's continuum of water at 25 °C, with SMD18's radii for Br and I and at least 2 Å for each metal. Elements past Kr have def2's scalar-relativistic core potentials, and there is no other relativity, no spin–orbit coupling and no counterpoise correction. The second continuum is C-PCM, with 1.2 times the van der Waals radii (1.32 Å for H, and at least 2.4 Å for metals) and no surface tensions. The values in a vacuum are on the same structures. There most ions with two or more negative charges don't bind their last electrons, which only the basis holds in. CCSD(T) is a composite estimate of its basis limit in a vacuum, with ωB97M-V's solvation energy added: Hartree–Fock in quadruple zeta, MP2's correlation extrapolated from triple and quadruple zeta (both by PySCF), and Psi4's DLPNO-CCSD(T) less its local MP2 in triple zeta, with its normal cut-offs, but for a tight one on pairs and looser ones on triples. The bases are jun-cc-pV(n+d)Z for H, B to F and Al to Cl, cc-pwCVnZ for the d block, and aug-cc-pwCVnZ less its highest diffuse shell for the heavier p block, with core potentials from Cu on. The d block's outer cores and the heavier p block's d shells are correlated, and other cores are frozen. On 14 small reactions of ours, the local approximation was 0.014 eV (0.6% of their mean size) from canonical CCSD(T) on average, and at most 0.04 eV (3%), and bound every complex a little too weakly. The local approximation can err more for a metal's oxo ions than for other species. On seven such reactions it was within 0.04 eV of canonical CCSD(T) for four, and off by 1.0, 2.2 and 2.3 powers of ten for the rest, the last being for HMnO₄'s pKa with no outer waters, which it puts at −2.0 against the canonical −4.3 (about 50% off).", "water": "With outer waters, a water molecule's chemical potential is the step from (H₂O)₁₂ to (H₂O)₁₃, by the means of about 16 searches of each. Without them, it's that of one molecule in the continuum, at 55.34 mol/L.", "properties": "Charges, spins and Wiberg's bond orders are of ωB97M-V's orbitals in SMD, in intrinsic atomic orbitals that are built on the free atoms' Hartree–Fock orbitals. The frontier levels are that calculation's too, where the lowest empty one is often a diffuse state, and the dipole is about the centre of mass.", "tests": "Of 464 species that were searched again with twice the starts, 13 came out over 14 kJ/mol lower with outer waters, which is 2.5 powers of ten in a constant, and 13 as much higher. The largest fall was 25 kJ/mol. Of 925 searches of outer waters on ions that had several, 1 ended over 25 kJ/mol above their middle one, or the lower of two. Such a stray is left out, but wouldn't be noticed in a complex with a ligand, which nearly always has only one. In 189 reactions with no outer waters, ωB97M-V/def2-QZVPPD was 2.9 kJ/mol from the main method on average (4.2% of their free energies' mean size). In 189 reactions with no outer waters, ωB97M-V by Psi4 was 0.9 kJ/mol from the main method on average (1.3% of their free energies' mean size).", "runs": "The runs below include those on rival forms, whose warnings needn't apply to the forms that are used."}, "results": [{"model": "with 12 outer waters", "equation": "[WO₂(OH)₂(H₂O)₂] + C₆H₆O₃ ⇌ [WO₂(C₆H₅O₃)(OH)(H₂O)] + 2 H₂O", "known_error": "We found too few measured constants of this sort to check it. As a rough guide, this is the check of our binding constants. Against 553 binding constants that were measured, or follow from measured constants, ωB97M-V's values with 12 outer waters were 2.5 powers of ten off on average (50% of their mean size), with a mean error of +1.8.", "scatter": "Independent searches of one solute's outer waters scatter by about 6 kJ/mol, which here is a standard deviation of about 1.3 in the value.", "log₁₀ K of exchange": {"ωB97M-V": 7.1, "PBE0-D3(BJ)": 7.9, "r²SCAN-D4": 7.3, "CCSD(T)": 7.7}, "agreement": "The 4 methods agree in sign, and span 0.8, or 11% of ωB97M-V's value. They share the structures and the model of the water, whose errors aren't in that spread."}, {"model": "with no outer waters", "equation": "[WO₂(OH)₂(H₂O)₂] + C₆H₆O₃ ⇌ [WO₂(C₆H₅O₃)(OH)(H₂O)] + 2 H₂O", "known_error": "We found too few measured constants of this sort to check it. As a rough guide, this is the check of our binding constants. Against 553 binding constants that were measured, or follow from measured constants, ωB97M-V's values with no outer waters were 9.3 powers of ten off on average (185% of their mean size), with a mean error of +9.3.", "log₁₀ K of exchange": {"ωB97M-V": 7.4, "PBE0-D3(BJ)": 7.9, "r²SCAN-D4": 7.5, "LC-ωPBE-D3(BJ)": 8.0, "CCSD(T)": 7.9}, "agreement": "The 5 methods agree in sign, and span 0.6, or 8% of ωB97M-V's value. They share the structures and the model of the water, whose errors aren't in that spread.", "in_another_continuum": {"ωB97M-V in C-PCM": 8.0}}], "free_energy's_parts_kJ_per_mol": {"ωB97M-V energy in a vacuum": -59.9, "ωB97M-V SMD solvation": 25.7, "B3LYP-D4 nuclear motion, with spin and symmetry": -8.1, "total with no outer waters": -42.3, "ωB97M-V change to the model with outer waters": 1.7, "total with 12 outer waters": -40.7}, "species": [{"species": "[WO₂(OH)₂(H₂O)₂]", "spin": "singlet", "coordination_number": 6, "shape": "distorted octahedral", "opposite_each_other": ["H₂O and O", "H₂O and O"], "bonds_to_the_centre": [{"donor": "O", "B3LYP-D4_lengths_Å": [1.736, 1.736], "ωB97M-V_bond_orders": [1.66, 1.66]}, {"donor": "OH", "B3LYP-D4_lengths_Å": [1.942, 1.942], "ωB97M-V_bond_orders": [0.75, 0.75]}, {"donor": "H₂O", "B3LYP-D4_lengths_Å": [2.368, 2.371], "ωB97M-V_bond_orders": [0.2, 0.2]}], "ωB97M-V_charges_e": {"W": 2.06, "O, on average": -0.73, "OH, on average": -0.44, "H₂O, on average": 0.14}, "most_positive_proton": {"on": "O", "ωB97M-V_charge_e": 0.435, "B3LYP-D4_bond_length_Å": 0.972}, "ωB97M-V_levels_eV": {"highest filled": -10.735, "lowest empty": 0.649}, "ωB97M-V_dipole_D": 15.81, "ωB97M-V_SMD_solvation_energy_kJ_per_mol": -199.1, "CCSD_T1_diagnostic": 0.0209, "B3LYP-D4_zero_point_energy_kJ_per_mol": 213.3, "symmetry_number": 2, "searched": {"relaxations by the learned potential": 264, "constitutions ranked by DFT": 16, "forms that DFT began to relax": 6}, "other_forms": [{"form": "[WO₂(OH)₂(H₂O)]", "spin": "singlet", "shape": "trigonal bipyramidal", "donors": {"O": 2, "OH": 2, "H₂O": 1}, "free_energy_above_it_with_no_outer_waters_kJ_per_mol": {"ωB97M-V": 1.0, "PBE0-D3(BJ)": -3.0, "r²SCAN-D4": 3.3, "LC-ωPBE-D3(BJ)": -0.4}}, {"form": "[WO₂(OH)₂]", "spin": "singlet", "shape": "tetrahedral", "donors": {"O": 2, "OH": 2}, "free_energy_above_it_with_no_outer_waters_kJ_per_mol": {"ωB97M-V": 2.8, "PBE0-D3(BJ)": -4.5, "r²SCAN-D4": 8.2, "LC-ωPBE-D3(BJ)": -1.0}}], "its_clusters_with_outer_waters": [{"hydrogen_bonds_given_to_the_outer_waters": 6, "hydrogen_bonds_taken_from_them": 5, "ωB97M-V_charge_on_them_e": 0.2, "B3LYP-D4_bonds_to_the_centre_Å": {"O": [1.749, 1.761], "OH": [1.928, 1.93], "H₂O": [2.247, 2.318]}, "ωB97M-V_chemical_potential_less_that_with_no_outer_waters_kJ_per_mol": -12.8}, {"hydrogen_bonds_given_to_the_outer_waters": 4, "hydrogen_bonds_taken_from_them": 5, "ωB97M-V_charge_on_them_e": 0.04, "B3LYP-D4_bonds_to_the_centre_Å": {"O": [1.741, 1.744], "OH": [1.932, 1.949], "H₂O": [2.291, 2.396]}, "ωB97M-V_chemical_potential_less_that_with_no_outer_waters_kJ_per_mol": 10.9}, {"hydrogen_bonds_given_to_the_outer_waters": 6, "hydrogen_bonds_taken_from_them": 6, "ωB97M-V_charge_on_them_e": 0.17, "B3LYP-D4_bonds_to_the_centre_Å": {"O": [1.741, 1.758], "OH": [1.93, 1.941], "H₂O": [2.297, 2.316]}, "ωB97M-V_chemical_potential_less_that_with_no_outer_waters_kJ_per_mol": -12.2}]}, {"species": "C₆H₆O₃", "spin": "singlet", "the_ligands'_movable_protons_are_on": {"phenolic O": 1}, "most_positive_proton": {"on": "O", "ωB97M-V_charge_e": 0.414, "B3LYP-D4_bond_length_Å": 0.978}, "ωB97M-V_most_negative_donor's_charge_e": -0.65, "ωB97M-V_levels_eV": {"highest filled": -8.84, "lowest empty": 0.68}, "ωB97M-V_dipole_D": 6.13, "ωB97M-V_SMD_solvation_energy_kJ_per_mol": -30.5, "CCSD_T1_diagnostic": 0.0155, "B3LYP-D4_zero_point_energy_kJ_per_mol": 293.5, "symmetry_number": 1, "searched": {"relaxations by the learned potential": 132, "constitutions ranked by DFT": 2, "forms that DFT began to relax": 2}, "its_clusters_with_outer_waters": [{"hydrogen_bonds_given_to_the_outer_waters": 1, "hydrogen_bonds_taken_from_them": 3, "ωB97M-V_charge_on_them_e": -0.08, "ωB97M-V_chemical_potential_less_that_with_no_outer_waters_kJ_per_mol": 12.6}, {"hydrogen_bonds_given_to_the_outer_waters": 1, "hydrogen_bonds_taken_from_them": 4, "ωB97M-V_charge_on_them_e": -0.12, "ωB97M-V_chemical_potential_less_that_with_no_outer_waters_kJ_per_mol": 14.4}, {"hydrogen_bonds_given_to_the_outer_waters": 1, "hydrogen_bonds_taken_from_them": 3, "ωB97M-V_charge_on_them_e": -0.07, "ωB97M-V_chemical_potential_less_that_with_no_outer_waters_kJ_per_mol": 21.1}]}, {"species": "[WO₂(C₆H₅O₃)(OH)(H₂O)]", "spin": "singlet", "coordination_number": 6, "shape": "distorted octahedral", "opposite_each_other": ["H₂O and O", "O and carbonyl O of C₆H₅O₃", "OH and phenolic O of C₆H₅O₃"], "bonds_to_the_centre": [{"donor": "phenolic O of C₆H₅O₃", "B3LYP-D4_lengths_Å": [2.02], "ωB97M-V_bond_orders": [0.58]}, {"donor": "carbonyl O of C₆H₅O₃", "B3LYP-D4_lengths_Å": [2.22], "ωB97M-V_bond_orders": [0.31]}, {"donor": "O", "B3LYP-D4_lengths_Å": [1.736, 1.741], "ωB97M-V_bond_orders": [1.66, 1.64]}, {"donor": "OH", "B3LYP-D4_lengths_Å": [1.919], "ωB97M-V_bond_orders": [0.8]}, {"donor": "H₂O", "B3LYP-D4_lengths_Å": [2.408], "ωB97M-V_bond_orders": [0.18]}], "ωB97M-V_charges_e": {"W": 2.05, "C₆H₅O₃": -0.32, "OH": -0.4, "O, on average": -0.73, "H₂O": 0.12}, "most_positive_proton": {"on": "O", "ωB97M-V_charge_e": 0.431, "B3LYP-D4_bond_length_Å": 0.972}, "ωB97M-V_levels_eV": {"highest filled": -8.988, "lowest empty": 0.172}, "ωB97M-V_dipole_D": 17.71, "ωB97M-V_SMD_solvation_energy_kJ_per_mol": -142.2, "CCSD_T1_diagnostic": 0.0201, "B3LYP-D4_zero_point_energy_kJ_per_mol": 384.3, "symmetry_number": 0.5, "searched": {"relaxations by the learned potential": 176, "constitutions ranked by DFT": 27, "forms that DFT began to relax": 9}, "other_forms": [{"form": "[WO₂(C₆H₅O₃)(OH)]", "spin": "singlet", "shape": "trigonal bipyramidal", "donors": {"carbonyl O of C₆H₅O₃": 1, "phenolic O of C₆H₅O₃": 1, "OH": 1, "O": 2}, "free_energy_above_it_with_no_outer_waters_kJ_per_mol": {"ωB97M-V": 11.0, "PBE0-D3(BJ)": 5.4, "r²SCAN-D4": 11.8, "LC-ωPBE-D3(BJ)": 8.3}}], "B3LYP-D4_harmonic_wavenumbers_cm⁻¹": "52 68 87 95 120 158 163 176 184 202 220 226 231 260 270 295 344 360 363 465 502 536 536 556 559 582 614 637 728 754 767 845 866 887 943 958 973 1033 1070 1108 1220 1278 1296 1370 1399 1416 1418 1504 1552 1590 1602 1665 3037 3111 3171 3234 3255 3747 3777 3822", "B3LYP-D4_atoms_Å": "W 0.000 0.000 0.000; C -4.971 -0.868 -0.148; C -4.218 0.381 -0.412; O -4.989 1.440 -0.754; C -4.484 2.644 -1.028; C -3.146 2.903 -0.986; C -2.278 1.837 -0.638; O -1.001 1.903 -0.553; C -2.857 0.556 -0.348; O -1.981 -0.394 -0.020; H -4.283 -1.674 0.134; H -5.534 -1.170 -1.046; H -5.698 -0.709 0.666; H -5.257 3.370 -1.280; H -2.766 3.898 -1.216; O 1.467 1.169 0.403; O 0.363 -0.439 -1.640; O 0.409 -1.406 0.941; O -0.658 0.905 2.132; H 1.644 1.912 -0.196; H -0.803 1.866 2.121; H -1.483 0.527 2.480", "its_clusters_with_outer_waters": [{"hydrogen_bonds_given_to_the_outer_waters": 3, "hydrogen_bonds_taken_from_them": 5, "ωB97M-V_charge_on_them_e": 0.04, "B3LYP-D4_bonds_to_the_centre_Å": {"phenolic O of C₆H₅O₃": [2.029], "carbonyl O of C₆H₅O₃": [2.221], "O": [1.738, 1.746], "OH": [1.925], "H₂O": [2.307]}, "ωB97M-V_chemical_potential_less_that_with_no_outer_waters_kJ_per_mol": -5.0}], "the_first_cluster's_B3LYP-D4_atoms_Å": "W 0.000 0.000 0.000; C -5.029 0.407 0.087; C -3.995 1.467 0.033; O -4.480 2.729 0.071; C -3.696 3.807 0.046; C -2.336 3.721 -0.022; C -1.764 2.427 -0.057; O -0.507 2.160 -0.092; C -2.634 1.289 -0.045; O -2.024 0.108 -0.091; H -4.560 -0.582 0.022; H -5.744 0.527 -0.743; H -5.593 0.477 1.031; H -4.265 4.736 0.086; H -1.720 4.619 -0.035; O 1.714 0.638 0.601; O 0.349 -0.045 -1.702; O -0.024 -1.676 0.489; O -0.514 0.453 2.202; H 1.998 0.374 1.520; H -0.511 1.400 2.499; H -1.419 0.105 2.465; O -1.844 -1.927 4.891; H -1.203 -2.292 4.226; H -1.295 -1.462 5.540; O 1.839 3.327 1.746; H 1.796 2.530 1.181; H 1.965 4.095 1.133; O 2.099 -0.024 3.178; H 1.124 0.054 3.201; H 2.449 0.807 3.589; O 2.460 -2.632 3.889; H 2.439 -1.658 3.725; H 2.533 -2.725 4.850; O 3.095 2.386 3.989; H 2.687 2.792 4.769; H 2.702 2.858 3.215; O 3.342 1.682 -1.360; H 2.856 1.265 -0.611; H 4.102 2.122 -0.950; O -0.166 -2.974 3.005; H -0.163 -2.504 2.144; H 0.763 -2.910 3.328; O -0.493 3.023 3.067; H -0.229 3.044 3.999; H 0.328 3.266 2.562; O -3.293 2.468 3.267; H -2.367 2.753 3.121; H -3.543 2.866 4.114; O -2.934 -0.271 2.982; H -2.680 -0.766 3.795; H -3.174 0.644 3.251; O 1.271 3.479 -1.856; H 0.592 3.066 -1.283; H 2.042 2.870 -1.772; O 2.127 5.348 -0.075; H 1.788 4.768 -0.807; H 1.462 6.047 0.026"}], "run_times": ["a search by a learned potential (OrbMol-v2, with a cheap continuum), with single points by B3LYP-D4 in C-PCM water in PySCF, 3 runs (3 to 15 atoms): 18 to 154 s each on 8 vCPUs (AMD EPYC, Intel Xeon).", "relaxation of the likeliest forms by B3LYP-D4 in C-PCM water, in PySCF, 2 runs (13 to 25 atoms): 242 to 804 s each on 8 vCPUs (AMD EPYC).", "a search by a learned potential (OrbMol-v2, with a cheap continuum), with single points and forces by B3LYP-D4 in C-PCM water in PySCF, 2 runs (16 to 28 atoms): 152 to 2,542 s each on 8 vCPUs (AMD EPYC).", "relaxation of the likeliest forms by B3LYP-D4 in C-PCM water, in PySCF, 2 runs (3 to 15 atoms): 17 to 198 s each on 4 vCPUs (AMD EPYC, Intel Xeon).", "vibrations by B3LYP-D4 in C-PCM water, in PySCF, 3 runs (3 to 10 atoms): 5 to 236 s each on 4 vCPUs (AMD EPYC).", "def2-TZVPD single points in PySCF, in four functionals in SMD water, and in ωB97M-V also in C-PCM and a vacuum, 10 runs (3 to 22 atoms): 11 to 1,272 s each on 4 vCPUs (AMD EPYC, Intel Xeon).", "vibrations by B3LYP-D4 in C-PCM water, in PySCF, 4 runs (13 to 22 atoms): 159 to 675 s each on 16 vCPUs (AMD EPYC, Intel Xeon).", "a search for forms with more bound waters by a learned potential (OrbMol-v2, with a cheap continuum), with single points by B3LYP-D4 in C-PCM water in PySCF, 2 runs (16 to 25 atoms): 46 to 84 s each on 8 vCPUs (AMD EPYC).", "a search of outer waters by a learned potential (OrbMol-v2, with a cheap continuum), 7 runs (49 to 58 atoms): 520 to 1,194 s each on 32 vCPUs (AMD EPYC, Intel Xeon).", "relaxation with outer waters by B3LYP-D4 in C-PCM water, in PySCF, 11 runs (49 to 58 atoms): 546 to 1,458 s each on 16 vCPUs (AMD EPYC).", "a search of outer waters by a learned potential (OrbMol-v2, with a cheap continuum), with a closed-shell stand-in for the centre, 4 runs (49 to 58 atoms): 1,094 to 1,576 s each on 32 vCPUs (AMD EPYC, Intel Xeon).", "vibrations with outer waters by B3LYP-D4 in C-PCM water, in PySCF, 15 runs (49 to 58 atoms): 1,224 to 3,134 s each on 32 vCPUs (AMD EPYC, Intel Xeon).", "def2-TZVPD single points in PySCF, in three functionals in SMD water, 6 runs (49 to 51 atoms): 853 to 1,669 s each on 16 vCPUs (AMD EPYC, Intel Xeon).", "def2-TZVPD single points in PySCF, in three functionals in SMD water (58 atoms): 1,513 s on 32 vCPUs (AMD EPYC)."]}